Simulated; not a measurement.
{"formula": "C11H19NO4", "space_group": "P1", "property": "band gap under pressure", "method": {"name": "r²SCAN+rVV10, from cells of slightly less and more volume with the shape and atoms relaxed, at 0 K", "program": "dft", "known_error": "In our tests of r²SCAN on nine mostly stiff crystals without moments, the gap's dE/d ln V was on average 1.0 eV from the measured one and its dE/dP 7 meV per GPa, though a soft crystal's error per GPa can be many times that."}, "notes": ["Its molecules, chains or layers are only weakly bound to one another, so the modulus, and any slope per GPa, is rough.", "The remaining notes are on the crystal's structure and ground state.", "In a crystal of molecules, the gap in r²SCAN+rVV10 was typically 35 to 45% narrower than by G₀W₀ in our tests."], "caution": "Some of these results are doubtful; see the notes after them.", "structure": {"cell": {"a": 5.721, "b": 6.582, "c": 8.276, "alpha": 70.68, "beta": 76.67, "gamma": 84.23}, "sites": [["C", "1a", 0, 0, 0], ["C", "1a", 0.0357, 0.0857, 0.6896], ["C", "1a", 0.0961, 0.2884, 0.1036], ["C", "1a", 0.1862, 0.053, 0.8271], ["C", "1a", 0.248, 0.6389, 0.4091], ["C", "1a", 0.5156, 0.6085, 0.4057], ["C", "1a", 0.6037, 0.3791, 0.4193], ["C", "1a", 0.5743, 0.6797, 0.5484], ["C", "1a", 0.6574, 0.7547, 0.0862], ["C", "1a", 0.8566, 0.9057, 0.779], ["C", "1a", 0.9024, 0.2009, 0.0512], ["H", "1a", 0.0726, 0.8872, 0.1077], ["H", "1a", 0.1386, 0.0786, 0.563], ["H", "1a", 0.153, 0.5543, 0.5419], ["H", "1a", 0.1952, 0.5706, 0.32], ["H", "1a", 0.2902, 0.1927, 0.8077], ["H", "1a", 0.1951, 0.8093, 0.3772], ["H", "1a", 0.3101, 0.9152, 0.8283], ["H", "1a", 0.2926, 0.5333, 0.0374], ["H", "1a", 0.5326, 0.2733, 0.5511], ["H", "1a", 0.4807, 0.5818, 0.6774], ["H", "1a", 0.5408, 0.3239, 0.3268], ["H", "1a", 0.5173, 0.8479, 0.5298], ["H", "1a", 0.6902, 0.9374, 0.7314], ["H", "1a", 0.7995, 0.367, 0.3966], ["H", "1a", 0.767, 0.6657, 0.5434], ["H", "1a", 0.7526, 0.1541, 0.1635], ["H", "1a", 0.8372, 0.3234, 0.9444], ["H", "1a", 0.9345, 0.7516, 0.7656], ["H", "1a", 0.9398, 0.2415, 0.6674], ["O", "1a", 0.1563, 0.4884, 0.0024], ["O", "1a", 0.1935, 0.1863, 0.2231], ["O", "1a", 0.534, 0.6383, 0.0511], ["O", "1a", 0.6568, 0.7591, 0.2465], ["N", "1a", 0.8118, 0.8964, 0.9627]], "relaxed_in": "r²SCAN+rVV10", "starting_structure": "a measured one from the Crystallography Open Database"}, "values": {"gap_slope_with_pressure_meV_per_GPa": -21.9, "gap_slope_with_log_volume_eV": 0.25, "least_direct_gap_slope_with_log_volume_eV": 0.48, "hydrostatic_bulk_modulus_GPa": 11.3}, "ground_state": {"method": "r²SCAN+rVV10", "program": "dft", "energy_above_hull_meV_per_atom": 112, "band_gap_eV": 5.03, "magnetic_order": "none"}, "notes_on_the_results": {"notes": ["With 2% less and more volume (steps of 0.02 in ln V), and the shape and atoms relaxed, the pressure changes by +0.25 and −0.21 GPa, which is a bulk modulus of 11.3 GPa. Each 1% of volume changes a by 0.39%, b by 0.14% and c by 0.38%, and the angles too.", "The r²SCAN+rVV10 gap changes by −5 meV when squeezed and by +5 meV when stretched, so dE/d ln V is 0.25 eV and dE/dP is −21.9 meV per GPa.", "The least direct gap changes by −9 meV when squeezed and by +10 meV when stretched, so its dE/d ln V is 0.48 eV and its dE/dP is −42.7 meV per GPa.", "A slope of under 1 eV in the volume is within the method's error, so even its sign is unsure.", "The remaining notes are on the crystal's structure and ground state.", "Its volume ends 10% smaller than in the measured structure from which it began. The calculation leaves out thermal and zero-point expansion."]}, "run_times": {"this_property": ["r²SCAN+rVV10 relaxation in a fixed cell, 11 runs (35 atoms, 144 k-points): from 48 s (4 steps) to 2.3 min (11 steps) on 16 vCPUs, summing to 16 min.", "r²SCAN+rVV10 single point with band energies, 3 runs (35 atoms, 36 k-points, bands at 95 k-points): 19 to 25 s each on 16 vCPUs (Intel Xeon), summing to 69 s.", "Together these used 4.6 vCPU-hours."]}}